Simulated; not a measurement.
{"formula": "NdNi2As2", "space_group": "I4/mmm", "property": "optical response and colour of a metal", "method": {"name": "r²SCAN", "program": "our DFT code", "known_error": "In our tests on 21 metals, its reflectance near 633 nm missed the measured one by 4 percentage points in the median, but by 19 to 28 in copper, TiN and AuAl₂, and in an earlier test by 38 in VN."}, "notes": ["The spectrum is that of independent particles, without local fields or spin–orbit coupling. The free electrons' damping isn't calculated, but taken as 0.1 eV. The transitions between bands are smeared by 0.1 eV, and their lifetimes, which would smooth peaks and dips, are left out.", "A reflectance is a flat surface's at normal incidence, and the colour is that of its mirror reflection in daylight. They and ε are means over polarisations. The film is free-standing and has that mean ε, and the sunlight is AM1.5G. The sphere is far smaller than the wavelength, and a value for a range is a mean over photon energy.", "The 4f electrons of Nd are held in the core, so every transition from or to them is missing.", "The lowest plasmon is taken as the first energy at which ε₁ rises through zero with an ε₂ under 2, or under 5 if that zero is sharp. The strongest peak of energy loss can lie far higher. Over 8 eV ε₁ often grazes zero, so the plasmon can be many eV wide, and another zero could have counted. Its energy hasn't been tested against measurement.", "The remaining notes are on the crystal's structure and ground state.", "A real form can lie above another if it is made at high pressure or temperature. DFT can also misrank two forms, as r²SCAN puts rutile above anatase, and hcp Co above bcc.", "Nd is calculated as trivalent, with its 4f electrons held in the core, so their moment and levels are left out. Its PAW file is pslibrary's, regenerated with an added f projector that was set by agreement with VASP."], "caution": "The crystal's structure or ground state is in some doubt; see the notes after the results.", "structure": {"cell": {"a": 4.082, "c": 9.983}, "sites": [["Nd", "2a", 0, 0, 0], ["Ni", "4d", 0, 0.5, 0.25], ["As", "4e", 0, 0, 0.3663]], "relaxed_in": "r²SCAN", "starting_structure": "a calculated one from the Materials Project"}, "values": {"unscreened_plasma_energy_of_free_electrons_eV": 4.43, "least_unscreened_plasma_energy_over_polarisations_eV": 4.16, "polarisation_of_plasmon_and_onset": "along c", "lowest_plasmon_eV": 17.19, "interband_onset_eV": null, "reflectance_percent": {"450 nm": 40, "550 nm": 48, "633 nm": 56, "650 nm": 56}, "permittivity_at_633_nm": {"ε1": -2.7, "ε2": 14}, "interband_ε2": {"0.5 eV": 44, "0.75 eV": 39, "1 eV": 33, "1.25 eV": 21, "1.5 eV": 20, "2 eV": 13, "3 eV": 9.8, "5 eV": 8.6}, "plasmonic_quality_−ε1/ε2_at_633_nm": 0.19, "colour_CIELAB": {"L*": 75, "a*": 4, "b*": 10, "C*": 11}, "sunlight_absorbed_by_an_opaque_piece_percent": 45, "daylight_through_a_10_nm_film_percent": 35, "width_of_hyperbolic_range_eV": 0.0, "absorption_of_a_small_sphere_in_water_um2_per_um3": {"400 to 700 nm": 20, "700 to 1350 nm": 5.7}, "mean_interband_ε2_from_800_to_2500_nm": 31}, "ground_state": {"method": "r²SCAN", "program": "our DFT code", "energy_above_hull_meV_per_atom": 23, "magnetic_order_without_4f_moments": "none"}, "notes_on_the_results": {"notes": ["The free electrons' plasma energy is 4.43 eV (4.2 across c and 4.9 along c). The plasmon is given for light polarised along c, where the crystal conducts best. That polarisation's ε₁ first rises through zero at 2.49 eV, but with an ε₂ of 5.7 that is too damped to count as a plasmon. The lowest zero that is sharp, or has little loss, is the plasmon at 17.19 eV.", "Up to 8 eV, the mean ε₂ of the transitions between bands has local peaks of 45 at 0.6 eV and 11 at 5.9 eV. For light polarised along c, the ε₂ of the transitions between bands is already over 1 at 0.3 eV, the lowest energy that is looked at, so no onset is given. A clear window, in which it stays under 1 just above the plasmon, is looked for only where the plasmon lies under 5 eV.", "At 633 nm, by axis, ε is 0.81 + 17i across c and −9.8 + 10i along c. Depending on the polarisation, it reflects 50% across c and 67% along c, a contrast of 18 points by the unrounded values.", "The absorption of a small sphere of it in water has no strong, clear peak between 0.5 and 5 eV, but rises to 41 μm² per μm³ by 5 eV. The sphere's plasmon needs ε₁ near −3.5 and a small ε₂.", "From 0.80 eV to 2.49 eV, ε₁ is negative for one polarisation and positive for another, and that is the widest of several such stretches. But to count as hyperbolic it has to be larger in size than ε₂ in both, and no such range is 0.05 eV wide. Within that stretch it comes nearest at 1.40 eV, where ε is 3.7 + 22i across c and −18 + 18i along c.", "The remaining notes are on the crystal's structure and ground state.", "The crystal lies 23 meV per atom above another structure of this formula, a measured one (COD 1540174) in space group P4/nmm."]}, "run_times": {"this_property": ["Our DFT code, r²SCAN single point with independent-particle optics (5 atoms, 864 k-points, 41 empty bands): 5.7 min on 4 vCPUs (AMD EPYC)."]}}